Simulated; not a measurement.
{"material": "amorphous W₅₇Ti₃₅Zn₈", "nominal_atomic_percent": {"Ti": 35.0, "W": 57.0, "Zn": 8.0}, "how_its_cells_were_made": "The learned potential PET-MAD-S 1.6 cooled 6 melts of about 100 atoms (starting temperature 2600 to 3100 K) at 21 to 200 K/ps, with its pressure corrected to DFT's, to 45% of their starting temperature, and then to 300 K in a few ps. VASP, in r²SCAN at one k-point, without spin, then relaxed each glass's atoms and volume at 0 K. So fast a quench leaves more disorder than a real glass has, and the composition may really crystallise or unmix.", "remarks": ["Some of these results are doubtful; see the notes after them."], "cells": 5, "density": {"method": "The volume that VASP's r²SCAN gave after the learned potential's quench.", "known_error": "Against 31 measured amorphous metals it was 3% high on average, and its root-mean-square error in a change was 9%.", "g_per_cm3": 12.8}, "resistivity": {"method": "Calculated by the Kubo–Greenwood formula, in r²SCAN without spin, by our plane-wave PAW DFT code, at 500 eV on a shifted 3×3×3 mesh. The formula's delta function is broadened to a half-width of 0.1 eV at 1/e of its height. The cells' conductivities are averaged over the axes and then over the cells. The structure is VASP's relaxed one, with no thermal motion, so the temperature enters only by the Fermi function. Spin–orbit coupling, localisation beyond the cell, and a real sample's impurities, voids and surfaces are left out.", "known_error": "It narrowly missed our bar on 93 measured amorphous metals with under 40% of Mn, Fe and Co. It was about 10% low on average, and the root-mean-square error of the logarithm was 26% (32% among films), against 53% for one constant. By a split made afterwards, the 71 that are based on transition metals give 21% against 28%, with 83% of clearly different pairs in the right order, where our bar is 85%. All ten that measure over 300 µΩ cm came out at 0.4 to 0.7 of that. Only one of the 93 held nitrogen, and none was a boride or phosphide of an early transition metal.", "numerical_tests": "In tests on other cells, a 4×4×4 mesh moved seven resistivities by −2 to +7%. In PBEsol, 200 atoms moved three glasses' by about 1%, and raised a better conductor's by 19%. Our own sum on VASP's matrix elements agreed within 3% in three cells, in r²SCAN and PBEsol.", "cautions": ["Some of these results are doubtful; see the notes after them."], "at_300_k_microohm_cm": 155.0, "its_standard_error_over_the_cells": 3.0, "by_cell_microohm_cm": {"1": 160.0, "2": 162.0, "3": 151.0, "4": 154.0, "5": 149.0}, "at_other_broadenings_microohm_cm": {"0.05 eV": 162.0, "0.2 eV": 153.0, "0.4 eV": 148.0}, "notes_on_the_results": {"cautions": ["In cell 4, Bragg reflections are stronger than in most of our glasses, and such partial order can lower the resistivity.", "In cells 2 and 4, the program found no broadening at which the conductivity is level at 300 K.", "Among the checked alloys that were calculated at 100 to 200 µΩ cm, one constant did as well as this method (22%), so a small difference from another such alloy may not be real."]}}, "thermal_conductivity": {"method": "The electrons' part is from the same Kubo–Greenwood sums, in r²SCAN without spin, by our plane-wave PAW DFT code. The vibrations' part is by the harmonic theory of Allen and Feldman, in r²SCAN without spin, by our plane-wave PAW DFT code. That relaxed the atoms of cells 1 and 2 again, and found the force constants by perturbation theory, at 500 eV and Γ with the levels smeared by 0.2 eV. They were interpolated to 4×4×4 wavevectors, and the theory's delta function was given a standard deviation of 0.5 to 0.51 meV. The structure is frozen at every temperature. Anharmonicity and the long free paths of sound waves are left out.", "known_error": "It failed our check on 17 totals from laboratories, with a root-mean-square error of the logarithm of 44%, against 42% for a guess from one resistivity for all. Without one paper's three Fe–Sn films, whose values are indirect, those are 27 and 39%. By a split made afterwards, the seven non-magnetic ones, all bulk glasses of Zr or Pd, give 9 and 15%, but are too few to judge by. The electrons' part has the resistivity's error. In five non-magnetic glasses the vibrations' part was 0.4 to 0.8 of what the measured total leaves after the Wiedemann–Franz law. Only room temperature was compared.", "total_at_300_k_w_per_m_k": 5.16, "electrons_part_at_300_k_w_per_m_k": 4.67, "their_lorenz_number_v2_per_k2": 2.42e-08, "vibrations_part_at_300_k_w_per_m_k": 0.49, "total_by_temperature_w_per_m_k": {"100 K": 1.97, "150 K": 2.81, "200 K": 3.6, "250 K": 4.39, "300 K": 5.16, "400 K": 6.73, "500 K": 8.32, "600 K": 9.93}}, "thermopower": {"method": "The same Kubo–Greenwood sums, in r²SCAN without spin, by our plane-wave PAW DFT code.", "known_error": "It isn't converged in the mesh or the broadening, and halving or doubling that flipped its sign in about a third of 270 alloys. In three papers' nine glasses, eight of them based on Ca or Ga, its sign was right, and its root-mean-square error was 4 µV/K, against 6 for guessing zero. It didn't follow their changes with composition.", "at_300_k_microvolt_per_k": 2.5, "its_standard_error_over_the_cells": 1.0, "at_other_broadenings_microvolt_per_k": {"0.05 eV": 2.2, "0.2 eV": 1.8}}, "density_of_states": {"method": "Our sums over the same levels, in r²SCAN without spin, by our plane-wave PAW DFT code, each broadened by exp(−x²/s²) with s = 0.15 eV, and counting both spins.", "known_error": "It wasn't checked against measurements. A measured Sommerfeld coefficient is larger than the bare one, by the electrons' coupling to vibrations and spins.", "at_the_fermi_level_per_ev_and_atom": 0.82, "bare_sommerfeld_coefficient_mj_per_k2_and_mole_of_atoms": 1.9, "by_depth_below_the_fermi_level_per_ev_and_atom": {"0.5 eV": 0.98, "1 eV": 1.08, "1.5 eV": 1.16, "2 eV": 1.18, "2.5 eV": 1.06, "3 eV": 0.78, "3.5 eV": 0.72, "4 eV": 0.75, "4.5 eV": 0.63, "5 eV": 0.38, "5.5 eV": 0.23, "6 eV": 0.17, "6.5 eV": 0.13, "7 eV": 0.34, "7.5 eV": 1.28, "8 eV": 0.16}}, "thermodynamics": {"method": "Our harmonic sums over the modes of cells 1 and 2, in r²SCAN without spin, by our plane-wave PAW DFT code, at constant volume and with no part for electrons or spins.", "known_error": "They weren't checked against measurements. They leave out anharmonicity, expansion, the glass transition and the configurational entropy.", "heat_capacity_j_per_g_k": {"100 K": 0.127, "150 K": 0.159, "200 K": 0.173, "250 K": 0.181, "300 K": 0.186, "400 K": 0.19, "500 K": 0.193, "600 K": 0.194}, "vibrational_entropy_at_300_k_j_per_k_and_mole_of_atoms": 34.9, "zero_point_energy_mev_per_atom": 30.1}, "notes_on_the_results": {"remarks": ["2 of the 6 melts showed Bragg peaks at first, and ended amorphous only when cooled again, faster.", "1 of the 6 melts ended with crystallites or stacked layers, and is left out."]}, "run_times": ["r²SCAN ground state and Kubo–Greenwood sums in our DFT code, 5 runs (100 atoms): 318 to 357 s each on 16 vCPUs (AMD EPYC).", "r²SCAN relaxation, perturbation theory and Allen–Feldman sums in our DFT code, 2 runs (100 atoms): 829 to 881 s each on 16 vCPUs (AMD EPYC)."]}